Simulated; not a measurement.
{"formula": "MgGaN", "space_group": "P4/nmm", "property": "optical response and colour of a metal", "method": {"name": "r²SCAN", "program": "dft", "known_error": "In our tests on 21 metals, its reflectance near 633 nm missed the measured one by 4 percentage points in the median, but by 19 to 28 in copper, TiN and AuAl₂, and in an earlier test by 38 in VN."}, "notes": ["The spectrum is that of independent particles, without local fields or spin–orbit coupling. The free electrons' damping isn't calculated, but taken as 0.1 eV. The transitions between bands are smeared by 0.1 eV, and their lifetimes, which would smooth peaks and dips, are left out.", "The lowest plasmon is taken as the first energy at which ε₁ rises through zero with an ε₂ under 2, or under 5 if that zero is sharp. The strongest peak of energy loss can lie far higher. Over 8 eV ε₁ often grazes zero, so the plasmon can be many eV wide, and another zero could have counted. Its energy hasn't been tested against measurement."], "structure": {"origin_choice": 2, "cell": {"a": 3.176, "c": 7.443}, "sites": [["Mg", "2c", 0.25, 0.25, 0.1271], ["Ga", "2c", 0.25, 0.25, 0.5909], ["N", "2c", 0.25, 0.25, 0.8401]], "relaxed_in": "r²SCAN", "starting_structure": "a guess, made by putting other elements into another crystal's structure, and relaxing or resizing it with learned potentials"}, "values": {"unscreened_plasma_energy_of_free_electrons_eV": 6.13, "least_unscreened_plasma_energy_over_polarisations_eV": 0.7, "polarisation_of_plasmon_and_onset": "across c", "lowest_plasmon_eV": 11.93, "interband_onset_eV": null, "reflectance_percent": {"450 nm": 39, "550 nm": 60, "633 nm": 67, "650 nm": 68}, "permittivity_at_633_nm": {"ε1": -2.2, "ε2": 1.9}, "interband_ε2": {"0.5 eV": 11, "0.75 eV": 4.3, "1 eV": 1.7, "1.25 eV": 1.1, "1.5 eV": 0.83, "2 eV": 1.5, "3 eV": 3.9, "5 eV": 7.5}, "plasmonic_quality_−ε1/ε2_at_633_nm": 1.2, "colour_CIELAB": {"L*": 82, "a*": -1, "b*": 20, "C*": 20}, "sunlight_absorbed_by_an_opaque_piece_percent": 37, "daylight_through_a_10_nm_film_percent": 55, "width_of_hyperbolic_range_eV": 2.27, "absorption_of_a_small_sphere_in_water_um2_per_um3": {"400 to 700 nm": 39, "700 to 1350 nm": 1.0}, "mean_interband_ε2_from_800_to_2500_nm": 3.2}, "ground_state": {"method": "r²SCAN", "program": "dft", "energy_above_hull_meV_per_atom": 70, "magnetic_order": "none"}, "notes_on_the_results": {"notes": ["A reflectance is a flat surface's at normal incidence, and the colour is that of its mirror reflection in daylight. They and ε are means over polarisations. The film is free-standing, and the sunlight is AM1.5G. The sphere is far smaller than the wavelength, and a value for a range is a mean over photon energy.", "The crystal is so anisotropic that the film is calculated from the whole tensor of ε, and not from its mean. The film's value is the daylight that passes through flat grains which are much wider than the wavelength, averaged over all their orientations, for unpolarised light that falls face on. A single crystal 10 nm thick would pass 41 to 68%, depending on its orientation. A film whose grains are far smaller than its thickness would pass 52%, by Bruggeman's effective medium. We haven't tested either model of the grains against a measured film, and grains of a size between them can give a value outside both.", "The free electrons' plasma energy is 6.13 eV (7.5 across c and 0.7 along c). The plasmon is given for light polarised across c, where the crystal conducts best. That polarisation's ε₁ first rises through zero at 3.17 eV, but with an ε₂ of 3.5 that is too damped to count as a plasmon. With such a loss a zero counts only if its width is under a fifth of its energy, and this one's width is 1.78 eV. The lowest zero that is sharp, or has little loss, is the plasmon at 11.93 eV.", "Up to 8 eV, the mean ε₂ of the transitions between bands has a local peak of 10 at 6.1 eV. For light polarised across c, the ε₂ of the transitions between bands is already over 1 at 0.3 eV, the lowest energy that is looked at, so no onset is given. But it falls under 1 higher up. Counting only energies below 5 eV, it stays there longest from 1.46 eV, and that stretch ends at 1.73 eV. A clear window, in which it stays under 1 just above the plasmon, is looked for only where the plasmon lies under 5 eV.", "At 633 nm, by axis, ε is −9.1 + 2.4i across c and 11 + 1.0i along c. Depending on the polarisation, it reflects 86% across c and 30% along c, a contrast of 56 points.", "Between 0.5 and 5 eV, a small sphere of it in water absorbs with its most prominent peak at 2.48 eV, where its cross-section for each volume is 67 μm² per μm³ and ε is −3.5 + 2.7i for the polarisation that absorbs most. The sphere's plasmon needs ε₁ near −3.5 and a small ε₂.", "From 0.3 eV, the lowest energy that is looked at, to 2.57 eV the crystal is hyperbolic: ε₁ is negative for one polarisation and positive for another, and in both larger in size than ε₂. The loss matters least at 1.40 eV, where ε is −25 + 3.1i across c and 10 + 0.59i along c. Its upper end is set by the negative ε₁, and just beyond it ε is −2.8 + 2.8i across c."]}, "run_times": {"this_property": ["r²SCAN single point with independent-particle optics (6 atoms, 768 k-points, 25 empty bands): 6.9 min on 4 vCPUs (AMD EPYC)."]}}